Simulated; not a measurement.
{"formula": "Cu2HgSnTe2.5S1.5", "space_group": "I-42m", "property": "random alloy", "of": {"alloy": "Cu2HgSn(Te1-xSx)4", "x": 0.375}, "method": {"name": "r²SCAN+rVV10 on a special quasirandom cell of 80 atoms, at 0 K and without the entropy of mixing; the gap is HSE06's without spin–orbit coupling, self-consistent on one k-point, plus what a dense mesh adds in the end members, and with degenerate band edges averaged", "program": "The DFT code, and icet 4.0 for the arrangement", "known_error": "In our tests on 80 compounds of Cu or Ag, HSE06 missed the measured gap by 0.35 eV on average, and was usually too narrow."}, "notes": ["The distances are means over each shared site's 4 nearest atoms.", "Coordinates of k are in the reciprocal axes of the conventional cell."], "values": {"band_gap_eV": 0.43, "band_gap_with_spin_orbit_eV": null, "gap_type": "direct", "valence_top_at": "Γ", "conduction_bottom_at": "Γ", "gaps_to_the_conduction_edge_at_other_points_eV": {"zone-boundary point k = (0.5, 0.5, 0)": 0.71}, "bowing_at_this_x_eV": null, "end_members_gaps_in_this_structure_eV": {"Cu2HgSnS4": 0.71}, "mixing_energy_meV_per_atom": 28.6, "interaction_parameter_eV_per_shared_site": 0.244, "formation_energy_eV_per_atom": -0.219, "density_g_per_cm3": 6.45, "volume_Å3_per_atom": 26.2, "volume_above_vegards_law_percent": -0.1, "mean_nearest_neighbour_distances_Å": {"Cu–Te": 2.58, "Cu–S": 2.3, "Hg–Te": 2.8, "Hg–S": 2.63, "Sn–Te": 2.77, "Sn–S": 2.49}}, "structure": {"cell": {"a": 5.961, "c": 11.796}, "sites": [["Cu", "4d", 0, 0.5, 0.25], ["Hg", "2a", 0, 0, 0], ["Sn", "2b", 0, 0, 0.5], [{"Te": 0.625, "S": 0.375}, "8i", 0.2449, 0.2449, 0.3576]], "relaxed_in": "r²SCAN+rVV10", "starting_structure": "one between the relaxed Cu2HgSnTe4 and Cu2HgSnS4, both begun in the structure of Cu2HgSnTe4, which is a calculated one from the Materials Project"}, "ground_state": {"method": "r²SCAN+rVV10", "program": "dft", "energy_above_hull_meV_per_atom": 54}, "notes_on_the_results": {"notes": ["The gap with spin–orbit coupling has no value, since the coupling was calculated in r²SCAN+rVV10, whose gap is too small here, beside the coupling's strength in these elements, for its change to be carried over safely to HSE06.", "The bowing has no value, since Cu2HgSnTe4 has no gap without exact exchange, and in HSE06 its bands may come closer than the 0.39 eV at the points that were read, or be inverted.", "Among measured and predicted phases the hull is of Cu3SnS4 (I-42m), Cu5Sn2Te7 (C2), HgTe (F-43m) and SnTe (Fm-3m), and lies 25 meV per atom below the end members in this structure, from which the mixing energy is taken.", "The structure is the supercell's average, in Cu2HgSnTe4's symmetry, and the atoms lie up to 0.56 Å from its sites. A learned potential took the relaxation's first steps, and DFT finished it.", "The formation energy is relative to fcc Cu, solid Hg, grey Sn, orthorhombic S₈ and trigonal Te."]}, "run_times": {"this_property": ["r²SCAN+rVV10 single point, 5 runs (8 atoms): from 11 s (147 k-points, light settings) to 56 s (392 k-points) on 4 vCPUs, summing to 2.3 min.", "r²SCAN+rVV10 relaxation (8 atoms, 147 k-points, 5 steps): 12 s on 16 vCPUs (AMD EPYC).", "r²SCAN+rVV10 single point with band energies, 2 runs (8 atoms, 200 k-points): 13 s (bands at 100 k-points) and 22 s (bands at 301 k-points) on 16 vCPUs (AMD EPYC).", "r²SCAN+rVV10 single point with band energies, 4 runs: from 5 s (8 atoms, 10 k-points, bands at 3 k-points) to 7.8 min (80 atoms, 1 k-point, bands at 6 k-points) on 4 vCPUs (Intel Xeon), summing to 8.5 min.", "r²SCAN+rVV10 single point with density of states (8 atoms, 75 k-points, 600-point k-mesh for the density of states): 47 s on 4 vCPUs (Intel Xeon).", "r²SCAN+rVV10+SOC single point with density of states (8 atoms, 75 k-points, 600-point k-mesh for the density of states): 70 s on 16 vCPUs (AMD EPYC).", "r²SCAN+rVV10+SOC single point with band energies (8 atoms, 75 k-points, bands at 8 k-points): 16 s on 16 vCPUs (AMD EPYC).", "r²SCAN+rVV10+SOC single point with band energies, 2 runs (8 atoms, 10 k-points, bands at 3 k-points): 12 to 28 s each on 4 vCPUs (Intel Xeon).", "The learned potential PET-MAD, first guess at the structure, which DFT may not use (8 atoms): 12 s on 4 vCPUs (AMD EPYC).", "r²SCAN+rVV10 single point, 7 runs (8 atoms): from 10 s (200 k-points, light settings) to 21 s (80 k-points) on 4 vCPUs (AMD EPYC), summing to 1.7 min.", "r²SCAN+rVV10 relaxation, 2 runs: 7 s (8 atoms, 245 k-points, 5 steps) and 2.1 min (80 atoms, 2×2×2 k-mesh, 4 steps) on 16 vCPUs (AMD EPYC).", "r²SCAN+rVV10 single point with band energies, 2 runs (8 atoms, 245 k-points): 13 s (bands at 115 k-points) and 22 s (bands at 401 k-points) on 16 vCPUs (AMD EPYC).", "r²SCAN+rVV10 single point with band energies, 2 runs (8 atoms, 245 k-points): 10 s (bands at 11 k-points) and 12 s (bands at 14 k-points) on 4 vCPUs (AMD EPYC).", "The learned potential PET-MAD, relaxations of the shaken end members, with the choice of their supercell (80 atoms): 53 s on 4 vCPUs (AMD EPYC).", "HSE06 single point with band energies, 4 runs (8 atoms, bands at 3 k-points): from 21 s (10 k-points) to 3.5 min (75 k-points) on 16 vCPUs (Intel Xeon), summing to 6.8 min.", "icet and the learned potential PET-MAD, search for a special quasirandom structure, and its relaxation to start DFT from (80 atoms): 65 s on 4 vCPUs (AMD EPYC).", "HSE06 single point with unfolded bands (80 atoms, 1 k-point, bands at 2 k-points): 29 min on 32 vCPUs (AMD EPYC).", "HSE06 single point with unfolded bands (80 atoms, 1 k-point, bands at 1 k-point): 9.4 min on 60 vCPUs (Intel Xeon).", "r²SCAN+rVV10+SOC single point with band energies (80 atoms, 1 k-point, bands at 1 k-point): 68 s on 16 vCPUs (AMD EPYC).", "Together these used 29 vCPU-hours.", "Of these, the runs added for a random alloy's supercell (methods run: r²SCAN+rVV10, a learned potential, HSE06, r²SCAN+rVV10+SOC) used 29 vCPU-hours.", "A calculation may also rest on runs that weren't added for it.", "Its runs, timed or not, include those on its pure end members."]}}